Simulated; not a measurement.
{"formula": "LaV2Al20", "space_group": "Fd-3m", "property": "relaxed structure and ground state", "method": {"name": "BLYP", "program": "dft", "in_general": "The crystal is relaxed with density functional theory in a plane-wave PAW code, using BLYP, a GGA functional, with spin. DFT starts from a learned potential's guess (PET-MAD or PET-OMat) where that lies near the starting structure, and from the starting structure too where the guess goes far. A few collinear magnetic orders are tried wherever a moment survives, and the relaxation keeps the starting symmetry unless such an order lowers it. All this is at 0 K, for perfectly ordered crystals, without zero-point energy, spin–orbit coupling, a Hubbard U or long-range dispersion forces."}, "values": {"volume_Å3_per_atom": 17.64, "density_g_per_cm3": 3.19, "formation_energy_eV_per_atom": -0.225, "band_gap_eV": 0.0, "magnetic_order": "none"}, "structure": {"origin_choice": 2, "cell": {"a": 14.805}, "sites": [["La", "8a", 0.125, 0.125, 0.125], ["V", "16d", 0.5, 0.5, 0.5], ["Al", "16c", 0, 0, 0], ["Al", "48f", 0.4857, 0.125, 0.125], ["Al", "96g", 0.0586, 0.0586, 0.3259]], "relaxed_in": "BLYP", "starting_structure": "a measured one from the Crystallography Open Database", "before_relaxation": {"space_group": "Fd-3m", "origin_choice": 2, "cell": {"a": 14.623}, "sites": [["La", "8a", 0.125, 0.125, 0.125], ["V", "16d", 0.5, 0.5, 0.5], ["Al", "16c", 0, 0, 0], ["Al", "48f", 0.4871, 0.125, 0.125], ["Al", "96g", 0.0586, 0.0586, 0.3264]]}}, "measured": ["Measured at 293 K: a = 14.623 Å (Kangas et al., Journal of Solid State Chemistry, 2012; COD 1562867). The relaxed volume is 3.8% larger. In the measured cell, the relaxed fractional coordinates put every atom within 0.02 Å of its measured place."], "notes_on_the_results": {"notes": ["Relaxed LaV₂Al₂₀: space group Fd-3m, 46 atoms in the primitive cell, 17.64 Å³ per atom, 3.19 g/cm³", "Neighbours: La has 16 Al (4 at 3.21 and 12 at 3.28 Å). V has 12 Al (6 at 2.63 and 6 at 2.85 Å) [icosahedron]. Al1 has 12 Al at 3.17 Å and 2 La at 3.21 Å. Al2 has 2 V at 2.63 Å and 10 Al (2 at 2.74, 4 at 2.89 and 4 at 2.92 Å). Al3 has 10 Al at 2.74 to 3.17 Å, 1 V at 2.85 Å and 1 La at 3.28 Å.", "Formation energy: −0.225 eV per atom, from double hcp La (space group P6_3/mmc), bcc V (space group Im-3m) and fcc Al (space group Fm-3m).", "Magnetism: no moments. No lower state came from starting with parallel or opposed spins.", "Band gap (BLYP): none, so it is a metal. The density of states at the Fermi level, averaged over about 0.1 eV, is 0.34 per eV per atom."]}, "run_times": {"this_calculation": ["The learned potential PET-OMat, first guess at the structure, which DFT may not use (46 atoms): 14 s on 4 vCPUs (AMD EPYC).", "BLYP single point, 2 runs (46 atoms): 8 s (4×4×4 k-mesh, light settings) and 19 s (16 k-points, spin-polarised) on 4 vCPUs (AMD EPYC).", "BLYP single point, 5 runs: from 6 s (46 atoms, 5×5×5 k-mesh) to 26 s (92 atoms, 32 k-points, spin-polarised, light settings) on 16 vCPUs, summing to 81 s.", "BLYP relaxation (46 atoms, 4×4×4 k-mesh, 5 steps): 8 s on 16 vCPUs (AMD EPYC).", "BLYP single point with band energies (46 atoms, 4×4×4 k-mesh, bands at 32 k-points): 13 s on 16 vCPUs (AMD EPYC).", "Together these used 30 vCPU-minutes."]}}